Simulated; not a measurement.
{"formula": "CaHf(SO4)3", "space_group": "R3c", "property": "band gap", "method": {"name": "HSE06, without phonons or spin–orbit coupling, but for the values that name the coupling", "program": "dft"}, "notes": ["The change that spin–orbit coupling makes to the gap is from HSE06 made self-consistent with it.", "Coordinates of k are in the reciprocal axes of the conventional cell."], "structure": {"cell": {"a": 8.948, "c": 23.542}, "sites": [["Ca", "6a", 0, 0, -0.0015], ["Hf", "6a", 0, 0, 0.2103], ["S", "18b", 0.0702, 0.3718, 0.2763], ["O", "18b", 0.0279, 0.207, 0.5617], ["O", "18b", 0.0786, 0.2126, 0.2616], ["O", "18b", 0.0914, 0.4363, 0.6277], ["O", "18b", 0.194, 0.452, 0.3253]], "relaxed_in": "r²SCAN", "starting_structure": "a calculated one from the Materials Project"}, "values": {"band_gap_eV": 6.69, "gap_type": "indirect, but nearly direct", "valence_top_at": "Γ", "conduction_bottom_at": "zone-boundary point k = (0, 0.5, 1)", "least_direct_gap_eV": 6.72, "least_direct_gap_at": "Γ", "band_gap_with_spin_orbit_eV": 6.63, "gap_type_with_spin_orbit": "direct, or nearly so", "least_direct_gap_with_spin_orbit_eV": 6.63}, "ground_state": {"method": "r²SCAN", "program": "dft", "energy_above_hull_meV_per_atom": 0, "band_gap_eV": 5.43, "band_gap_with_spin_orbit_eV": 5.35, "magnetic_order": "none"}, "notes_on_the_results": {"on_the_method": {"known_error": "In our tests on 19 crystals other than halides to which it gave over 6 eV, HSE06 missed the measured gap, mostly an edge of absorption, by 0.65 eV on average, and was usually too narrow."}}, "run_times": {"this_property": ["HSE06 single point with band energies (34 atoms, 16 k-points, bands at 2 k-points): 70 s on 16 vCPUs (AMD EPYC).", "HSE06 single point (34 atoms, 2×2×2 k-mesh): 20 s on 16 vCPUs (AMD EPYC).", "HSE06+SOC single point (34 atoms, 2×2×2 k-mesh): 95 s on 32 vCPUs (AMD EPYC).", "Together these used 75 vCPU-minutes."]}}